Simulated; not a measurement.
{"capacitor": "A film of wurtzite Al₀.₆₇Sc₀.₃₃N (0001), 8 cation planes thick, at the polar bulk's lattice, between Nb(110) electrodes", "model": "It's a periodic stack at 0 K, which starts as one domain with abrupt, coherent interfaces, though the search may move their outermost anions. One slab of the electrode joins the film's top to the next image's bottom, which shorts the capacitor. The cell's area is 82.9 Å², each plane has 9 of the film's cations, and the electrodes are strained onto it. The alloy is one ordered arrangement, with the same composition in every layer, and its rarer cations in zigzag chains of neighbours across the film, so its gap can differ from a random alloy's. Unless a change is named, the film starts stoichiometric, in whole bilayers. Polarisation is counted from the flat, layered form's, so it points to the metal-polar face.", "method": "Plane-wave PAW DFT in VASP 6.6.1 at 520 eV, with 3 irreducible k-points, Gaussian smearing of 0.15 eV and no spin. For each face the learned potential PET-MAD proposed structures, from a basin-hopping search of the registry and the outermost atoms' places, at one orientation of the electrode. Where it found several low ones, they were ranked by three DFT steps each, in a film of 6 cation planes whose middle was held as in the bulk. The whole stack's atoms and its third cell vector were then relaxed in r²SCAN+rVV10, with PET-MAD proposing the steps. Every other method is a single point on that structure. A barrier is the distance from the Fermi level to the film's band edge, extrapolated to its outermost cations along the straight line of the electrostatic potential at its middle's atoms, whose slope is the field. In a polar (001) fluorite that line is fitted with a tail from each face, which falls to 31% a plane, so its field is the one that the middle would have without the faces' distortions. r²SCAN+rVV10's edges are those of a crystal that repeats the film's middle, on a Γ-centred mesh and without spin–orbit coupling. Each other method's edges are those, moved by its difference from r²SCAN+rVV10 in the bulk. r²SCAN+rVV10, PBEsol, LDA and RPBE, whose gaps are too small, are each self-consistent in the whole stack, as is TASK, whose gap is wider. The values with HSE06's edges keep r²SCAN+rVV10's potential and Fermi level in the stack. The polarisation is the Berry phase of the crystal that repeats the middle, and the displacement field adds the electrons' response to the film's field, by PBEsol's optical permittivity. A layer's offset is null where it lacks a fifth or more of the bulk's anions. A contact is a pair within 1.2 times the sum of its covalent radii, and isn't a bond where anions lie between two metals.", "known_errors": "These ideal interfaces miss our marks against measured ones, which are rough, oxidised and full of defects. Our 52 barriers with HSE06's edges are a mean of 0.6 eV (28%) off, counting three that we couldn't calculate as wholly wrong, and their changes between electrodes 0.47 eV (94%), with 71% of signs right. In GaN the Fermi level always came out too near the valence band, by up to 1.2 eV. In our own tests, HSE06 in the whole stack differed from its edges alone by a mean of 0.15 eV, and by up to 0.7 (25%). An electrode twice as thick moved two stacks' barriers by up to 0.07 eV (3%), and Quantum ESPRESSO matched VASP's PBEsol barriers to a mean of 0.01 eV (under 1%). The barriers' changes on switching also miss our mark. Eight are a mean of 0.7 eV (130%) from measured ones, which is worse than guessing no change. SrRuO₃'s screening length on BaTiO₃ is 2.1 and 3.4 times two measured ones. An electrode twice as thick moved two stacks' changes by 0.05 eV (14 and 10%). Faces of nearly the same energy can have very different barriers, and the search can miss a lower one. Between HfO₂, Hf₀.₅Zr₀.₅O₂ and ZrO₂ on one electrode, beyond the usual shift between those films, 30% of the barriers differed by over 0.25 eV (14% of their mean), and the worst by 2.5 eV, which can reverse the change on switching. So such a difference may come from the face that was found, and not from the film or electrode.", "numerical_checks": "The relaxation took 6 DFT points, and left a largest force of 0.021 eV/Å. A single point with spin ended with no moment over 0.05 µB. A finer k-mesh moves PBEsol's barriers by up to 0.014 eV (0.5% of its gap), and the voltage across the film from 0.081 to 0.091 V (by 12%).", "doubts": ["The electrode is strained by up to 5.1%."], "the_film's_bulk": {"lattice": "stress-free", "atoms_in_its_cell": 12, "that_cell's_r²SCAN+rVV10_edges_A": [5.636, 5.657, 4.96], "angles_deg": [90.0, 90.0, 119.9], "gaps_eV": {"r²SCAN+rVV10": 3.28, "PBEsol": 2.8, "LDA": 2.75, "RPBE": 2.94, "TASK": 3.93, "HSE06": 4.2}, "the_polar_phase's_r²SCAN+rVV10_polarisation_across_the_film_uC_per_cm2": 106.3, "its_PBEsol_optical_permittivity": 5.7}, "the_electrodes": {"crystal": "bcc Nb", "face": "Nb(110)", "r²SCAN+rVV10_bulk_a_b_c_A": [3.295, 3.295, 3.295], "principal_strains_to_fit_the_film_percent": [5.1, 2.7], "atomic_planes": 5, "atoms_in_its_first_plane": {"Nb": 10}}, "on_switching": {"about": "The downward state is the upward one inverted. Each polarity has its own lowest interfaces, so these include any change in their bonding or registry, which a real electrode may not follow. The effective screening length is ε₀ times the barrier's change over the displacement field's, and is negative where that bonding outweighs the imperfect screening.", "either_electrode": {"electron_barrier_with_the_polarisation_pointing_away_less_towards_it_eV": {"r²SCAN+rVV10": -0.11, "PBEsol": -0.08, "LDA": -0.06, "RPBE": -0.09, "TASK": -0.14, "the_methods_agree_in_sign": "yes", "PBEsol_on_a_finer_k-mesh": -0.09}, "r²SCAN+rVV10_effective_screening_length_A": -0.005}}, "polarised_upwards": {"outcome": "It stays polar, with 101% of the bulk's polarisation across its middle.", "between_the_outermost_cation_planes_A": 17.35, "barriers_at_the_bottom_and_top_eV": {"HSE06's edges on r²SCAN+rVV10's line-up": {"for_electrons": [1.1, 1.21], "for_holes": [3.12, 3.01]}, "r²SCAN+rVV10": {"for_electrons": [0.76, 0.88], "for_holes": [2.54, 2.43]}, "PBEsol": {"for_electrons": [0.58, 0.66], "for_holes": [2.24, 2.15]}, "LDA": {"for_electrons": [0.55, 0.62], "for_holes": [2.22, 2.15]}, "RPBE": {"for_electrons": [0.67, 0.76], "for_holes": [2.3, 2.21]}, "TASK": {"for_electrons": [1.04, 1.17], "for_holes": [2.91, 2.77]}, "PBEsol_on_a_finer_k-mesh": {"for_electrons": [0.59, 0.68], "for_holes": [2.23, 2.14]}}, "upward_field_in_the_film_MV_per_cm": {"r²SCAN+rVV10": 0.6, "PBEsol": 0.5, "LDA": 0.4, "RPBE": 0.5, "TASK": 0.8}, "r²SCAN+rVV10_in_the_middle": {"upward_polarisation_of_its_structure_at_no_field_uC_per_cm2": 107.4, "upward_displacement_field_uC_per_cm2": 107.8, "strain_across_the_film_percent": 0.2}, "r²SCAN+rVV10_cation_planes_from_the_bottom": {"height_A": [0.0, 2.48, 4.95, 7.44, 9.93, 12.42, 14.89, 17.35], "cations'_offset_above_their_layer's_anions_A": [0.55, 0.51, 0.51, 0.51, 0.51, 0.51, 0.5, 0.5], "that_offset_in_the_bulk_A": [0.5, 0.5, 0.5, 0.5, 0.5, 0.5, 0.5, 0.5], "states_at_the_Fermi_level_per_eV_and_cation": [0.058, 0.0061, 0.00094, 0.00019, 0.00041, 0.0022, 0.012, 0.058], "cations'_mean_Bader_charge_e": [2.17, 2.22, 2.23, 2.22, 2.22, 2.22, 2.22, 1.79]}, "r²SCAN+rVV10_interfaces": {"bottom": {"outermost_cations_to_the_electrode's_first_plane_A": 2.51, "that_plane's_buckling_A": 0.44, "outermost_non-metals'_heights_beyond_those_cations_A": {"N": [0.2, 0.23, 0.47, 0.48, 0.51, 0.68, 0.7, 0.81, 0.88]}, "contacts_from_the_film_to_the_electrode": [{"pair": "N–Nb", "per_nm2": 19.3, "shortest_and_mean_A": [2.06, 2.36]}, {"pair": "Al–Nb", "per_nm2": 19.3, "shortest_and_mean_A": [2.81, 3.07]}, {"pair": "Sc–Nb", "per_nm2": 12.1, "shortest_and_mean_A": [2.88, 3.13]}], "Bader_charge_of_the_electrode's_nearer_half_e_per_nm2": 4.73, "outermost_non-metals'_mean_Bader_charges_e": {"N": -2.12}, "search": "PET-MAD relaxed 192 structures, and DFT tried 4. In J/m² over the chosen one they had 0.00, 0.05, 0.05, 0.06 in r²SCAN+rVV10, roughly, and 0.00, 0.07, 0.08, 0.13 on PET-MAD."}, "top": {"outermost_cations_to_the_electrode's_first_plane_A": 2.41, "that_plane's_buckling_A": 0.49, "outermost_non-metals'_heights_beyond_those_cations_A": {"N": [-0.56, -0.54, -0.53, -0.51, -0.51, -0.5, -0.48, -0.47, -0.39]}, "contacts_from_the_film_to_the_electrode": [{"pair": "N–Nb", "per_nm2": 3.6, "shortest_and_mean_A": [2.71, 2.75]}, {"pair": "Al–Nb", "per_nm2": 20.5, "shortest_and_mean_A": [2.76, 2.93]}, {"pair": "Sc–Nb", "per_nm2": 13.3, "shortest_and_mean_A": [3.01, 3.29]}], "Bader_charge_of_the_electrode's_nearer_half_e_per_nm2": -0.35, "outermost_non-metals'_mean_Bader_charges_e": {"N": -2.23}, "search": "PET-MAD relaxed 192 structures, and DFT tried 4. In J/m² over the chosen one they had 0.00, 0.09, 0.13, 0.30 in r²SCAN+rVV10, roughly, and 0.00, 0.10, 0.13, 0.24 on PET-MAD."}}, "r²SCAN+rVV10_structure": {"formula": "Sc24N72Al48Nb50", "cell_A": [[5.636, 0.0, 0.0], [-2.818, 14.715, 0.0], [-2.342, 3.601, 31.089]], "only_these_atoms_are_printed": "those from 0.7 Å inside the outermost cations' planes to 3.7 Å outside", "atoms_x_y_z_A": "Nb -1.53 10.56 -2.73; Nb 1.63 9.24 -2.60; Nb 2.76 3.42 -2.60; Nb 2.15 6.40 -2.59; Nb 0.99 12.00 -2.55; Nb -1.02 7.80 -2.51; Nb 0.30 1.91 -2.46; Nb -0.64 4.97 -2.41; Nb -1.95 13.48 -2.31; Nb 3.55 0.27 -2.29; N -1.03 11.76 -0.88; N 1.81 13.10 -0.81; N 1.70 3.08 -0.70; N 4.54 1.77 -0.68; N 1.84 6.66 -0.51; N 1.99 0.02 -0.48; N -0.96 8.03 -0.47; N 2.03 9.81 -0.23; N -0.75 4.93 -0.20; Sc -0.07 9.88 -0.11; Al 2.82 11.54 -0.11; Al 0.01 13.11 -0.04; Al 2.76 1.70 0.00; Sc 2.77 4.88 0.00; Al 2.87 8.13 0.04; Al -0.03 3.23 0.05; Sc 5.56 0.08 0.08; Al 0.08 6.59 0.11; N 3.01 1.86 16.79; N 0.24 3.10 16.81; N 2.96 8.01 16.82; N 0.17 6.73 16.84; N 2.83 11.59 16.84; N -0.02 12.95 16.85; N -0.21 9.84 16.87; N 2.77 4.95 16.88; N 2.60 14.68 16.96; Sc 1.87 9.76 17.15; Sc -0.80 4.90 17.22; Sc 1.91 0.09 17.25; Al -0.91 8.16 17.41; Al -1.02 11.45 17.41; Al 1.78 13.02 17.41; Al 4.79 1.69 17.42; Al 1.95 6.55 17.44; Al 2.03 3.30 17.45; Nb -0.07 9.87 19.58; Nb 2.66 11.42 19.64; Nb 2.91 8.27 19.64; Nb 2.19 14.54 19.67; Nb -0.28 12.92 19.69; Nb 0.20 6.80 19.69; Nb 3.17 5.33 19.77; Nb 0.64 3.89 19.90; Nb 3.85 2.56 19.98; Nb 1.66 1.11 20.07"}}, "run_times": ["r²SCAN+rVV10 relaxation of the film's bulk crystal in VASP (12 atoms): 1,844 s on 32 vCPUs (AMD EPYC).", "r²SCAN+rVV10, PBEsol, LDA, RPBE, TASK band edges of the film's bulk crystal in VASP (12 atoms): 82 s on 32 vCPUs (Intel Xeon).", "HSE06 band edges of the film's bulk crystal in VASP (12 atoms): 927 s on 32 vCPUs (AMD EPYC).", "r²SCAN+rVV10 Berry phases and PBEsol optical permittivity of the film's bulk crystal in VASP (12 atoms): 672 s on 32 vCPUs (AMD EPYC).", "r²SCAN+rVV10 relaxation of an electrode's bulk crystal in VASP (2 atoms): 360 s on 16 vCPUs (AMD EPYC).", "search for an interface's structure with the learned potential PET-MAD, 2 runs (122 atoms): 575 to 580 s each on 32 vCPUs (AMD EPYC, Intel Xeon).", "first relaxation of a capacitor with the learned potential PET-MAD, 8 runs (158 to 194 atoms): 12 to 44 s each on 8 vCPUs (AMD EPYC, Intel Xeon).", "r²SCAN+rVV10 relaxation of a capacitor in VASP, with steps from PET-MAD, 8 runs (158 to 194 atoms): 3,624 to 7,422 s each on 32 vCPUs (AMD EPYC, Intel Xeon).", "r²SCAN+rVV10 single point of a capacitor in VASP, with Bader charges by critic2 (194 atoms): 3,082 s on 32 vCPUs (AMD EPYC).", "PBEsol, LDA, RPBE single points of a capacitor in VASP (194 atoms): 3,623 s on 32 vCPUs (AMD EPYC).", "PBEsol single point of a capacitor in VASP (194 atoms): 1,976 s on 32 vCPUs (Intel Xeon).", "r²SCAN+rVV10 single point of a capacitor with spin in VASP (194 atoms): 5,044 s on 32 vCPUs (AMD EPYC).", "TASK single point of a capacitor in VASP (194 atoms): 3,208 s on 32 vCPUs (AMD EPYC).", "r²SCAN+rVV10 band edges and Berry phase of a crystal that repeats the film's middle in VASP (12 atoms): 94 s on 32 vCPUs (AMD EPYC)."]}